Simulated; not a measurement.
{"formula": "Bi2GeO5", "space_group": "Cmc2_1", "property": "point defect", "of": {"defect": "F on O's site", "site": ["O", "8b", 0.0959, 0.1682, 0.4065]}, "method": {"name": "r²SCAN supercell at one k-point, searched from several starting structures in PBEsol, corrected for its size, and set against HSE06's band edges, with the energies of the states that are stable or nearly so from a larger supercell of 144 atoms", "program": "VASP 6.6.1, with our DFT code for the band edges and the permittivity, and pydefect 0.10.1 for the correction", "known_error": "Twenty donors' levels were 0.15 eV from measured ones on average, but the seven deeper than 0.1 eV were 0.4 off and the worst 1.4; formation energies were 0.5 eV off for Schottky and Frenkel pairs, nearly all in halides, and a like calculation of neutral oxygen vacancies was 0.8 eV off; those tests had no larger supercell."}, "notes": ["Only the nearest neighbours are listed, so longer bonds may be left out. An element's sites are numbered in the order in which the structure lists them. In such a compound of Bi, HSE06's gap may be too wide as well as too narrow, and the levels' depths err with it. The edges' error also passes into the formation energies of charged states, and of those with a shallow or localised carrier.", "The remaining notes are on the crystal's structure and ground state.", "With spin–orbit coupling a gap in r²SCAN is usually too narrow, so it needn't be nearer the real one than the gap without."], "caution": "The crystal's structure or ground state is in some doubt; see the notes after the results.", "values": {"host_band_gap_eV": 3.76, "stable_charges": [1, -1], "transition_levels": [{"charges": "+1/-1", "above_valence_band_eV": 2.85, "below_conduction_band_eV": 0.91}], "formation_energy_with_fermi_level_at_valence_band_top_eV": {"+1": -1.52, "-1": 4.17}, "formation_energy_with_fermi_level_in_mid_gap_eV": 0.36, "growth_for_these_energies": {"favours_the_defect": "most", "chemical_potentials_from_elements_at_0_K_eV": {"F": -3.65, "O": -2.18}, "in_equilibrium_with": ["the phases into which the crystal would decompose, in its place", "elemental Bi", "solid Bi₄Ge₃O₁₂ from the Materials Project", "solid BiOF from the Materials Project"]}}, "structure": {"cell": {"a": 15.722, "b": 5.519, "c": 5.401}, "sites": [["Bi", "8b", 0.1684, 0.2193, 0], ["Ge", "4a", 0, 0.3138, 0.4578], ["O", "4a", 0, 0.4163, 0.7719], ["O", "8b", 0.0959, 0.1682, 0.4065], ["O", "8b", 0.2481, 0.0146, 0.7236]], "relaxed_in": "r²SCAN", "starting_structure": "a calculated one from the Materials Project"}, "ground_state": {"method": "r²SCAN", "program": "our DFT code", "energy_above_hull_meV_per_atom": 9, "magnetic_order": "none"}, "notes_on_the_results": {"notes": ["Charges from +1 to −1 were calculated, in a supercell of 64 atoms whose images lie 9.9 Å apart. There, at one mean-value k-point, away from Γ, VASP relaxed 32 defect structures with PBEsol, and then, with r²SCAN, the best at each charge that the defect held. A relaxation stops, often at its first step in the second functional, once it is predicted to gain under 4 meV more in the first or 8 meV in the second, and that gain is counted. One that runs out of steps may have up to 50 meV left. The size correction (after Kumagai and Oba) uses a static permittivity of 21 to 41 by axis. Each of three sites of O had its own search through the charges. The numbers here are for the site O2, on which the defect costs least in r²SCAN, to within 0.05 eV, at a charge of −1.", "Aligned by the mean electrostatic potential, HSE06's valence-band top lies 0.54 eV below r²SCAN's, and its conduction-band bottom 0.26 eV above r²SCAN's, whose gap is 2.97 eV with the supercell's settings. These values leave out spin–orbit coupling, which narrows the ground state's gap by 0.27 eV. Unless it is said below, a deep level stays put while those edges move, so its depth changes by that edge's shift.", "With r²SCAN, VASP also relaxed the states that are stable or nearly so in a larger supercell, of 144 atoms whose images lie 12.6 Å apart, and corrected them likewise. That changed their energies by −0.02 eV at +1, −0.10 eV at 0, +0.04 eV at 0 with the electron trapped and 0.00 eV at −1. The results include those changes, while the structures, the relaxation that follows a capture and any other state's energy are the first cell's. Counting from the valence-band top, the first cell alone gave (+1/−1) at 2.84 eV.", "The level (+1/−1) takes more than one electron at once (negative U), and there the charge 0 lies 0.11 eV higher with its electron self-trapped (and its self-interaction taken out).", "At a charge of +1, it has 1 Ge at 1.80 Å, where O had 1 Ge at 1.73 Å. At a charge of −1, it has 1 Ge at 1.97 Å and 1 Bi at 2.58 Å, where O had 1 Ge at 1.73 Å and 1 Bi at 2.48 Å, and one O atom has moved 1.5 Å away from the defect's site.", "These energies put the crystal 9 meV per atom above its competing phases of other formulas, which is within the functional's error, so it is taken as level with them, which narrows the chemical potentials' range or fixes them.", "The following capture's numbers are only for information, and aren't settled, since one of its two states is never stable. At a charge of 0 the defect can capture a hole from the valence-band top, which frees 2.95 eV. The atoms then move, by 5.7 amu^½ Å in mass-weighted distance, and give 2.06 eV to phonons, so the emission peaks at 0.89 eV. Of that relaxation, 0.33 eV is the correction for the cell's size, mostly for the ions' polarisation beyond it. The motion and its forces are only those within the cell. By the forces that set off that motion, the phonons' mean energy is 43 meV, and so the Huang–Rhys factor is 48. That makes the band 0.70 eV wide at half its height in the cold, and 0.85 eV at 300 K. The two states' parabolas cross 0.10 eV up, which is the classical barrier to capture without light. Any error in HSE06's gap passes into these energies. This capture is at the level (+1/0), 2.95 eV above the valence-band top and 0.81 eV below the conduction-band bottom. That isn't among the levels above, since the state at a charge of 0 misses being stable by 0.11 eV where it comes nearest. In that state the electron traps itself. 37% of its orbital is on one Ge, with 32% in all on two O and 14% on one F nearby. The Ge's 3 bonds to O, of 1.71 to 1.77 Å, lengthen by 0.08 Å, and its bond to F, of 1.80 Å, lengthens by 0.25 Å. The Ge moves 0.38 Å relative to those neighbours.", "The levels on the other sites are only for information, and are from r²SCAN's energies in the first supercell, counted from HSE06's valence-band top. On O3 it costs 0.51 eV less in mid-gap, and has (+1/−1) at 3.16 eV. On O1 it costs 0.94 eV more in mid-gap, and has (+1/−1) at 2.55 eV.", "With the Fermi level at the valence-band top, the formation energy is 1.44 eV at a charge of 0. By these runs that charge is never stable.", "F₂ and O₂ are taken as no richer than at 1000 K and 1 bar, and all else is at 0 K. With the Fermi level less than 1.52 eV above the valence-band top its energy is below zero, so it would form until it had pushed the Fermi level back.", "The remaining notes are on the crystal's structure and ground state.", "Learned potentials relaxed some other structures of this formula and put them higher, and DFT didn't calculate them, so one may still be lower.", "Without spin–orbit coupling, a wide gap in r²SCAN of an oxide of Bi is typically within about 10% of the measured edge of absorption."]}, "run_times": {"this_property": ["Our DFT code, r²SCAN single point (16 atoms, 36 k-points): 23 s on 4 vCPUs (Intel Xeon).", "Our DFT code, HSE06 single point with band energies (16 atoms, 24 k-points, bands at 2 k-points): 41 s on 16 vCPUs (AMD EPYC).", "Our DFT code, r²SCAN single point with band energies (16 atoms, 100 k-points, bands at 4 k-points): 21 s on 4 vCPUs (AMD EPYC).", "Our DFT code, r²SCAN DFPT Γ-point phonons, permittivity and Born charges with their ground state (16 atoms, 36 k-points, further k-points of its own for the field's response): 37 s on 16 vCPUs (AMD EPYC).", "Our DFT code, r²SCAN DFPT Γ-point phonons with their ground state (16 atoms, 200 k-points): 93 s on 16 vCPUs (AMD EPYC).", "pydefect, finite-size charge corrections, 36 runs: 2 to 3 s each on 4 vCPUs (AMD EPYC), summing to 81 s.", "Its runs, timed or not, include those on the perfect crystal, and any on an element, but not those behind its hull of competing phases."]}}